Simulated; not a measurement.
{"series": "The ions of FeCp₂₋ₙClₙ, in the gas", "what_changes": "the number of Cp ligands that Cl replaces, n", "about": "These values are gathered from the members' own records, and the series may have further members that aren't given here. A pair of members is compared in the methods that have both. The methods disagree on it if two put it in opposite orders, each by more than any stated margin, and it's otherwise too close to tell if one is within that margin. Signs are counted likewise. A percentage is null where the mean size is within the margin. Agreement between methods doesn't show that they're right.", "quantities": [{"quantity": "the vertical ionisation energy, in eV", "methods_and_checks": ["Single points in PySCF, in a triple-zeta basis with diffuse functions (quadruple zeta for CCSD(T)), on ωB97X-D3(BJ) structures, with a shared spin–orbit shift and, unless the value is vertical, zero-point energy. A member may never have been made. The check that follows covers only the members that are marked as within it. On 24 measured vertical ionisation energies of transition metals' compounds (d⁰ and d¹⁰ halides and oxides, metallocenes and two carbonyls), ωB97M-V is off by a mean of 0.22 eV (2.3%), which passes the limit of 5% that was set beforehand, as do its trends."], "members": [{"member": "FeCp2", "note": "It's within the check. ωB97M-V's vertical ionisation energy is 0.33 eV (5%) below the measured value that our check had for this molecule. Either may be at fault.", "ωB97M-V": 6.55, "PBE0-D3(BJ)": 6.46, "r²SCAN-D4": 6.6, "B2GP-PLYP-D3(BJ)": 6.52}, {"member": "FeCpCl", "ωB97M-V": 8.64, "PBE0-D3(BJ)": 8.37, "r²SCAN-D4": 8.16, "B2GP-PLYP-D3(BJ)": 8.44, "CCSD(T)": 8.42}, {"member": "FeCl2", "ωB97M-V": 10.54, "PBE0-D3(BJ)": 10.18, "r²SCAN-D4": 9.76, "B2GP-PLYP-D3(BJ)": 10.43, "CCSD(T)": 10.26}], "agreement": {"margin": 0.05, "all methods": {"on_each_member's_sign": {"agree": 3, "disagree": 0}, "on_each_pair's_order": {"agree": 3, "disagree": 0}}, "PBE0-D3(BJ) against ωB97M-V": {"on_each_member's_sign": {"agree": 3, "disagree": 0}, "on_each_pair's_order": {"agree": 3, "disagree": 0}, "mean_difference": -0.24, "mean_absolute_difference_as_percent_of_the_mean_size": 2.8, "mean_absolute_difference_in_changes_between_members_as_percent_of_their_mean_size": 6.8}, "r²SCAN-D4 against ωB97M-V": {"on_each_member's_sign": {"agree": 3, "disagree": 0}, "on_each_pair's_order": {"agree": 3, "disagree": 0}, "mean_difference": -0.403, "mean_absolute_difference_as_percent_of_the_mean_size": 5.1, "mean_absolute_difference_in_changes_between_members_as_percent_of_their_mean_size": 20.8}, "B2GP-PLYP-D3(BJ) against ωB97M-V": {"on_each_member's_sign": {"agree": 3, "disagree": 0}, "on_each_pair's_order": {"agree": 3, "disagree": 0}, "mean_difference": -0.113, "mean_absolute_difference_as_percent_of_the_mean_size": 1.3, "mean_absolute_difference_in_changes_between_members_as_percent_of_their_mean_size": 4.3}, "CCSD(T) against ωB97M-V": {"on_each_member's_sign": {"agree": 2, "disagree": 0}, "on_each_pair's_order": {"agree": 1, "disagree": 0}, "mean_difference": -0.25, "mean_absolute_difference_as_percent_of_the_mean_size": 2.6, "mean_absolute_difference_in_changes_between_members_as_percent_of_their_mean_size": 3.2}}}, {"quantity": "the adiabatic ionisation energy, in eV", "methods_and_checks": ["Single points in PySCF, in a triple-zeta basis with diffuse functions (quadruple zeta for CCSD(T)), on ωB97X-D3(BJ) structures, with a shared spin–orbit shift and, unless the value is vertical, zero-point energy. A member may never have been made. Each ion has the lowest form that any start reached. Other isomers weren't searched for, and may lie lower. The check that follows covers only the members that are marked as within it. On 23 measured adiabatic ionisation energies of transition metals' compounds (small oxides, carbonyls, Cp compounds and three monofluorides), ωB97M-V is off by a mean of 0.22 eV (2.9%), which passes the limit of 5% that was set beforehand, as do its trends."], "members": [{"member": "FeCp2", "note": "It's within the check.", "ωB97M-V": 6.44, "PBE0-D3(BJ)": 6.36, "r²SCAN-D4": 6.5, "B2GP-PLYP-D3(BJ)": 6.45}, {"member": "FeCpCl", "note": "The methods disagree on the spin of FeCpCl⁺: in CCSD(T) the sextet, at the neutral's structure, is 0.07 eV below the relaxed quartet that is given, in electronic energy. The methods disagree on the spin of FeCpCl⁺: the sextet is lower in PBE0-D3(BJ) and B2GP-PLYP-D3(BJ), by up to 0.23 eV. The relaxed FeCpCl⁺ is taken as the quartet in every method. In B2GP-PLYP-D3(BJ) the adiabatic ionisation energy is above the vertical one, by up to 0.17 eV in electronic energy, which a method's own lowest structures and states couldn't give. These are single points on ωB97X-D3(BJ)'s, so at least one of the two values is poor there. Its own record has more doubts.", "ωB97M-V": 8.43, "PBE0-D3(BJ)": 8.32, "r²SCAN-D4": 8.03, "B2GP-PLYP-D3(BJ)": 8.57, "CCSD(T)": 8.45}, {"member": "FeCl2", "ωB97M-V": 10.37, "PBE0-D3(BJ)": 10.06, "r²SCAN-D4": 9.61, "B2GP-PLYP-D3(BJ)": 10.28, "CCSD(T)": 10.1}], "agreement": {"margin": 0.05, "all methods": {"on_each_member's_sign": {"agree": 3, "disagree": 0}, "on_each_pair's_order": {"agree": 3, "disagree": 0}}, "PBE0-D3(BJ) against ωB97M-V": {"on_each_member's_sign": {"agree": 3, "disagree": 0}, "on_each_pair's_order": {"agree": 3, "disagree": 0}, "mean_difference": -0.167, "mean_absolute_difference_as_percent_of_the_mean_size": 2.0, "mean_absolute_difference_in_changes_between_members_as_percent_of_their_mean_size": 5.9}, "r²SCAN-D4 against ωB97M-V": {"on_each_member's_sign": {"agree": 3, "disagree": 0}, "on_each_pair's_order": {"agree": 3, "disagree": 0}, "mean_difference": -0.367, "mean_absolute_difference_as_percent_of_the_mean_size": 4.8, "mean_absolute_difference_in_changes_between_members_as_percent_of_their_mean_size": 20.9}, "B2GP-PLYP-D3(BJ) against ωB97M-V": {"on_each_member's_sign": {"agree": 3, "disagree": 0}, "on_each_pair's_order": {"agree": 3, "disagree": 0}, "mean_difference": 0.02, "mean_absolute_difference_as_percent_of_the_mean_size": 1.0, "mean_absolute_difference_in_changes_between_members_as_percent_of_their_mean_size": 5.9}, "CCSD(T) against ωB97M-V": {"on_each_member's_sign": {"agree": 2, "disagree": 0}, "on_each_pair's_order": {"agree": 1, "disagree": 0}, "mean_difference": -0.125, "mean_absolute_difference_as_percent_of_the_mean_size": 1.5, "mean_absolute_difference_in_changes_between_members_as_percent_of_their_mean_size": 14.9}}}, {"quantity": "the adiabatic electron affinity, in eV", "methods_and_checks": ["Single points in PySCF, in a triple-zeta basis with diffuse functions (quadruple zeta for CCSD(T)), on ωB97X-D3(BJ) structures, with a shared spin–orbit shift and, unless the value is vertical, zero-point energy. A member may never have been made. Each ion has the lowest form that any start reached. Other isomers weren't searched for, and may lie lower. The check that follows covers only the members that are marked as within it. On 36 measured adiabatic electron affinities of transition metals' compounds (mostly oxides and carbonyls, with only two halides), ωB97M-V is off by a mean of 0.20 eV (9.8%), which passes the limit of 12% that was set beforehand, as do its trends."], "members": [{"member": "FeCp2", "note": "In ωB97M-V the anion lies above the neutral and a free electron, so it's at best metastable.", "ωB97M-V": -0.01, "PBE0-D3(BJ)": 0.01, "r²SCAN-D4": -0.5, "B2GP-PLYP-D3(BJ)": -0.43}, {"member": "FeCpCl", "ωB97M-V": 1.27, "PBE0-D3(BJ)": 1.05, "r²SCAN-D4": 1.23, "B2GP-PLYP-D3(BJ)": 1.29, "CCSD(T)": 1.16}, {"member": "FeCl2", "note": "In the reference determinant of B2GP-PLYP-D3(BJ), FeCl2⁻ is a mixture of spins (⟨S²⟩ is 4.17, against 3.75 for a pure quartet), which makes B2GP-PLYP-D3(BJ) less sure.", "ωB97M-V": 2.13, "PBE0-D3(BJ)": 1.91, "r²SCAN-D4": 2.07, "B2GP-PLYP-D3(BJ)": 1.92, "CCSD(T)": 1.96}], "agreement": {"margin": 0.05, "all methods": {"on_each_member's_sign": {"agree": 2, "disagree": 0, "too_close_to_tell": 1}, "on_each_pair's_order": {"agree": 3, "disagree": 0}}, "PBE0-D3(BJ) against ωB97M-V": {"on_each_member's_sign": {"agree": 2, "disagree": 0, "too_close_to_tell": 1}, "on_each_pair's_order": {"agree": 3, "disagree": 0}, "mean_difference": -0.14, "mean_absolute_difference_as_percent_of_the_mean_size": 13.5, "mean_absolute_difference_in_changes_between_members_as_percent_of_their_mean_size": 11.2}, "r²SCAN-D4 against ωB97M-V": {"on_each_member's_sign": {"agree": 2, "disagree": 0, "too_close_to_tell": 1}, "on_each_pair's_order": {"agree": 3, "disagree": 0}, "mean_difference": -0.197, "mean_absolute_difference_as_percent_of_the_mean_size": 17.3, "mean_absolute_difference_in_changes_between_members_as_percent_of_their_mean_size": 21.0}, "B2GP-PLYP-D3(BJ) against ωB97M-V": {"on_each_member's_sign": {"agree": 2, "disagree": 0, "too_close_to_tell": 1}, "on_each_pair's_order": {"agree": 3, "disagree": 0}, "mean_difference": -0.203, "mean_absolute_difference_as_percent_of_the_mean_size": 19.1, "mean_absolute_difference_in_changes_between_members_as_percent_of_their_mean_size": 20.6}, "CCSD(T) against ωB97M-V": {"on_each_member's_sign": {"agree": 2, "disagree": 0}, "on_each_pair's_order": {"agree": 1, "disagree": 0}, "mean_difference": -0.14, "mean_absolute_difference_as_percent_of_the_mean_size": 8.2, "mean_absolute_difference_in_changes_between_members_as_percent_of_their_mean_size": 7.0}}}, {"quantity": "the peak of the total cross section for ionisation by electrons, in Å²", "methods_and_checks": ["The binary-encounter-Bethe (BEB) model, on PySCF's Hartree–Fock orbitals with its threshold moved to DFT's ionisation energy, or on G₀W₀'s levels from ωB97X-D3(BJ). Both have core potentials beyond Ne. On 1 measured peak cross section of a transition metal's compound, BEB on Hartree–Fock's levels is off by 0.30 Å² (2.0%), but that is too few to judge."], "members": [{"member": "FeCp2", "BEB on Hartree–Fock's levels": 25.6, "BEB on G₀W₀'s levels": 29.2}, {"member": "FeCpCl", "BEB on Hartree–Fock's levels": 16.4, "BEB on G₀W₀'s levels": 18.3}, {"member": "FeCl2", "BEB on Hartree–Fock's levels": 9.21, "BEB on G₀W₀'s levels": 10.1}], "agreement": {"BEB on G₀W₀'s levels against BEB on Hartree–Fock's levels": {"on_each_member's_sign": {"agree": 3, "disagree": 0}, "on_each_pair's_order": {"agree": 3, "disagree": 0}, "mean_difference": 2.13, "mean_absolute_difference_as_percent_of_the_mean_size": 12.5, "mean_absolute_difference_in_changes_between_members_as_percent_of_their_mean_size": 16.5}}}, {"quantity": "the mean static electronic polarisability, in Å³", "methods_and_checks": ["ωB97M-V without its VV10 term, in PySCF, with all electrons in x2c-TZVPPall and diffuse functions. The polarisability is the electronic part alone, from the dipole in small static fields. The check that follows covers only the members that are marked as within it. On 16 measured polarisabilities (of hydrides, halides, three metallocenes and OsO4), ωB97M-V is off by a mean of 0.31 Å³ (3.6%), which passes the limit of 6% that was set beforehand, as do its trends."], "members": [{"member": "FeCp2", "note": "It's within the check.", "ωB97M-V": 18.0}, {"member": "FeCpCl", "ωB97M-V": 13.5}, {"member": "FeCl2", "ωB97M-V": 8.04}]}]}